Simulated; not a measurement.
{"material": "amorphous Sc₀.₅Si₀.₅O₁.₀₇N₀.₄₆ on GaN", "family": "amorphous insulators on GaN and silicon carbide", "design": {"channel": "GaN", "host": "Si", "guest": "Sc", "share": 0.5, "nitrogen": 0.3}, "what": "one periodic stack of amorphous Sc₀.₅Si₀.₅O₁.₀₇N₀.₄₆ and GaN(0001), with two interfaces", "formula": "Ga120Sc24H18N144O57Si24", "method": "Quenched from the melt with the learned potential PET-MAD, and partly relaxed in r²SCAN with the channel's inner planes held. The barriers use this stack's line-up, HSE06 edges for the channel, and dielectric-dependent PBE0 edges for the vibrating glass. The channel is two mirrored halves, whose backs are capped with hydrogen and face each other across a gap.", "check_against_measurements": {"summary": "Barriers for holes were compared with 18 photoemission values from three groups, mostly of simple oxides on GaN. A change of insulator within one group's values was 0.63 eV off, against 1.03 eV for predicting no change, but among the metal oxides alone it was hardly better than predicting no change. Barriers for electrons failed the same check (1.6 eV off, no better than no change), and oxynitrides, the interface's own dipole and the other properties are unchecked.", "properties": {"barrier for holes": {"bar": "missed, with an error in a change of 0.63 eV, where 0.5 was allowed and predicting no change gives 1.03", "least_change_taken_as_resolved": "0.65 eV"}}, "failed": {"barrier for electrons": "an error in a change of 1.63 eV, against a bar of 0.50 and 1.60 for predicting no change"}}, "known_limit": "Against 12 measured cases on GaN and SiC, ten of this method's conduction edges were within about 0.8 eV, as often high as low. MgO's was about 3 eV too low, and that of an oxide of Al and Ti 1.5 eV too high. So a change in the barrier for electrons between insulators was no better than predicting none.", "caveats": ["By our own rule, a cell is partly crystallised if its cations' strongest Bragg peak is over half a perfect crystal's. Glassy ones have 0.15 to 0.4 of it, and some lie between.", "The hybrid's gaps of these glasses can miss those of real films by about 2 eV either way. Silica's is 9.9 eV against a measured 8.9 (Afanas'ev and Stesmans, 2000), and MgO's barriers on GaN are 2.3 eV for holes and 0.1 for electrons, against a measured 1.2 and 2.8 (Supardan and colleagues, 2019)."], "against_photoemission": "This very pair wasn't compared. In the check's SiO₂ on GaN, the barrier for holes is within 0.1 eV of the median of 2 series of measurements (whose values span 1.2 eV). Nitrogen moves the valence edge, and this design may miss by another amount.", "quench_ps": 13.8, "partly_crystallised": false, "strongest_bragg_peak_of_the_cations": 0.256, "barriers_ev": {"electrons": 2.113, "holes": 0.352}, "r2scan_gap_at_one_k_point_ev": 1.378, "largest_force_left_ev_angstrom": 0.063, "structure_from_learned_potential": {"lattice_angstrom": [[9.567, 5.524, 0.0], [-9.567, 5.524, 0.0], [0.0, 0.0, 46.649]], "sites_fractional": [["Ga", 0.0015, 0.5061, 0.5997], ["Ga", 0.1694, 0.8423, 0.6031], ["Ga", 0.0027, 0.0091, 0.6004], ["Ga", 0.1679, 0.343, 0.6047], ["Ga", 0.3376, 0.6716, 0.6007], ["Ga", 0.3346, 0.1715, 0.5994], ["Ga", 0.5052, 0.5012, 0.6001], ["Ga", 0.6744, 0.8381, 0.6045], ["Ga", 0.5046, 0.0019, 0.6017], ["Ga", 0.6638, 0.3294, 0.6006], ["Ga", 0.836, 0.6707, 0.601], ["Ga", 0.8331, 0.1733, 0.6025], ["N", 0.172, 0.6768, 0.5878], ["N", 0.3367, 0.0024, 0.5882], ["N", 0.1676, 0.1765, 0.5877], ["N", 0.3369, 0.5032, 0.5886], ["N", 0.5061, 0.8346, 0.5887], ["N", 0.5009, 0.3351, 0.5857], ["N", 0.67, 0.6707, 0.5879], ["N", 0.8343, 0.0051, 0.588], ["N", 0.6674, 0.1665, 0.5861], ["N", 0.8319, 0.5021, 0.5884], ["N", 0.0026, 0.8386, 0.5878], ["N", 0.0016, 0.3391, 0.5875], ["Ga", 0.1678, 0.6688, 0.5458], ["Ga", 0.334, 0.9998, 0.5461], ["Ga", 0.1665, 0.1686, 0.5459], ["Ga", 0.333, 0.4993, 0.5463], ["Ga", 0.5016, 0.8337, 0.5464], ["Ga", 0.5003, 0.3334, 0.5449], ["Ga", 0.6671, 0.6678, 0.546], ["Ga", 0.8328, 0.0006, 0.5463], ["Ga", 0.667, 0.1664, 0.5454], ["Ga", 0.8326, 0.4999, 0.5459], ["Ga", 0.0008, 0.8341, 0.5459], ["Ga", 0.0001, 0.3331, 0.5461], ["N", 0.0, 0.5, 0.5321], ["N", 0.1667, 0.8333, 0.5321], ["N", 0.0, 0.0, 0.5321], ["N", 0.1667, 0.3333, 0.5321], ["N", 0.3333, 0.6667, 0.5321], ["N", 0.3333, 0.1667, 0.5321], ["N", 0.5, 0.5, 0.5321], ["N", 0.6667, 0.8333, 0.5321], ["N", 0.5, 0.0, 0.5321], ["N", 0.6667, 0.3333, 0.5321], ["N", 0.8333, 0.6667, 0.5321], ["N", 0.8333, 0.1667, 0.5321], ["Ga", 0.0, 0.5, 0.4901], ["Ga", 0.1667, 0.8333, 0.4901], ["Ga", 0.0, 0.0, 0.4901], ["Ga", 0.1667, 0.3333, 0.4901], ["Ga", 0.3333, 0.6667, 0.4901], ["Ga", 0.3333, 0.1667, 0.4901], ["Ga", 0.5, 0.5, 0.4901], ["Ga", 0.6667, 0.8333, 0.4901], ["Ga", 0.5, 0.0, 0.4901], ["Ga", 0.6667, 0.3333, 0.4901], ["Ga", 0.8333, 0.6667, 0.4901], ["Ga", 0.8333, 0.1667, 0.4901], ["N", 0.1667, 0.6667, 0.4764], ["N", 0.3333, 1.0, 0.4764], ["N", 0.1667, 0.1667, 0.4764], ["N", 0.3333, 0.5, 0.4764], ["N", 0.5, 0.8333, 0.4764], ["N", 0.5, 0.3333, 0.4764], ["N", 0.6667, 0.6667, 0.4764], ["N", 0.8333, 1.0, 0.4764], ["N", 0.6667, 0.1667, 0.4764], ["N", 0.8333, 0.5, 0.4764], ["N", 0.0, 0.8333, 0.4764], ["N", 1.0, 0.3333, 0.4764], ["Ga", 0.1667, 0.6667, 0.4344], ["Ga", 0.3333, 1.0, 0.4344], ["Ga", 0.1667, 0.1667, 0.4344], ["Ga", 0.3333, 0.5, 0.4344], ["Ga", 0.5, 0.8333, 0.4344], ["Ga", 0.5, 0.3333, 0.4344], ["Ga", 0.6667, 0.6667, 0.4344], ["Ga", 0.8333, 1.0, 0.4344], ["Ga", 0.6667, 0.1667, 0.4344], ["Ga", 0.8333, 0.5, 0.4344], ["Ga", 0.0, 0.8333, 0.4344], ["Ga", 1.0, 0.3333, 0.4344], ["N", 0.0, 0.5, 0.4207], ["N", 0.1667, 0.8333, 0.4207], ["N", 0.0, 0.0, 0.4207], ["N", 0.1667, 0.3333, 0.4207], ["N", 0.3333, 0.6667, 0.4207], ["N", 0.3333, 0.1667, 0.4207], ["N", 0.5, 0.5, 0.4207], ["N", 0.6667, 0.8333, 0.4207], ["N", 0.5, 0.0, 0.4207], ["N", 0.6667, 0.3333, 0.4207], ["N", 0.8333, 0.6667, 0.4207], ["N", 0.8333, 0.1667, 0.4207], ["Ga", 0.0, 0.5, 0.3788], ["Ga", 0.1667, 0.8333, 0.3788], ["Ga", 0.0, 0.0, 0.3788], ["Ga", 0.1667, 0.3333, 0.3788], ["Ga", 0.3333, 0.6667, 0.3788], ["Ga", 0.3333, 0.1667, 0.3788], ["Ga", 0.5, 0.5, 0.3788], ["Ga", 0.6667, 0.8333, 0.3788], ["Ga", 0.5, 0.0, 0.3788], ["Ga", 0.6667, 0.3333, 0.3788], ["Ga", 0.8333, 0.6667, 0.3788], ["Ga", 0.8333, 0.1667, 0.3788], ["N", 0.1667, 0.6667, 0.365], ["N", 0.3333, 1.0, 0.365], ["N", 0.1667, 0.1667, 0.365], ["N", 0.3333, 0.5, 0.365], ["N", 0.5, 0.8333, 0.365], ["N", 0.5, 0.3333, 0.365], ["N", 0.6667, 0.6667, 0.365], ["N", 0.8333, 1.0, 0.365], ["N", 0.6667, 0.1667, 0.365], ["N", 0.8333, 0.5, 0.365], ["N", 0.0, 0.8333, 0.365], ["N", 1.0, 0.3333, 0.365], ["H", 0.3333, 1.0, 0.3432], ["H", 0.1667, 0.1667, 0.3432], ["H", 0.3333, 0.5, 0.3432], ["H", 0.5, 0.8333, 0.3432], ["H", 0.6667, 0.6667, 0.3432], ["H", 0.6667, 0.1667, 0.3432], ["H", 0.8333, 0.5, 0.3432], ["H", 0.0, 0.8333, 0.3432], ["H", 1.0, 0.3333, 0.3432], ["Ga", 0.999, 0.5086, 0.0044], ["Ga", 0.174, 0.835, 0.0011], ["Ga", 0.9944, 0.9943, 0.9981], ["Ga", 0.161, 0.3269, 0.0015], ["Ga", 0.3321, 0.6646, 0.9983], ["Ga", 0.3237, 0.1658, 0.9978], ["Ga", 0.4983, 0.5011, 0.0014], ["Ga", 0.6639, 0.831, 0.0001], ["Ga", 0.5005, 0.0012, 0.0018], ["Ga", 0.6683, 0.3404, 0.9979], ["Ga", 0.8313, 0.6707, 0.0005], ["Ga", 0.8241, 0.1584, 0.0033], ["N", 0.1717, 0.6685, 0.0152], ["N", 0.3369, 0.0082, 0.0137], ["N", 0.1582, 0.1605, 0.0143], ["N", 0.3263, 0.4961, 0.0135], ["N", 0.4992, 0.833, 0.0141], ["N", 0.4954, 0.3307, 0.0118], ["N", 0.6666, 0.6688, 0.0148], ["N", 0.8307, 0.9953, 0.0142], ["N", 0.6634, 0.1708, 0.0138], ["N", 0.8295, 0.5052, 0.0151], ["N", 0.0037, 0.8339, 0.0127], ["N", 0.9935, 0.3314, 0.0132], ["Ga", 0.1688, 0.6677, 0.0564], ["Ga", 0.334, 0.002, 0.0556], ["Ga", 0.1658, 0.1652, 0.0557], ["Ga", 0.3324, 0.5002, 0.0556], ["Ga", 0.4999, 0.8328, 0.0558], ["Ga", 0.4991, 0.3322, 0.0546], ["Ga", 0.6671, 0.6673, 0.0562], ["Ga", 0.8335, 0.9985, 0.056], ["Ga", 0.6657, 0.1678, 0.056], ["Ga", 0.8318, 0.5007, 0.0563], ["Ga", 0.0007, 0.8336, 0.0552], ["Ga", 0.9997, 0.333, 0.056], ["N", 0.0, 0.5, 0.0694], ["N", 0.1667, 0.8333, 0.0694], ["N", 0.0, 0.0, 0.0694], ["N", 0.1667, 0.3333, 0.0694], ["N", 0.3333, 0.6667, 0.0694], ["N", 0.3333, 0.1667, 0.0694], ["N", 0.5, 0.5, 0.0694], ["N", 0.6667, 0.8333, 0.0694], ["N", 0.5, 0.0, 0.0694], ["N", 0.6667, 0.3333, 0.0694], ["N", 0.8333, 0.6667, 0.0694], ["N", 0.8333, 0.1667, 0.0694], ["Ga", 0.0, 0.5, 0.1113], ["Ga", 0.1667, 0.8333, 0.1113], ["Ga", 0.0, 0.0, 0.1113], ["Ga", 0.1667, 0.3333, 0.1113], ["Ga", 0.3333, 0.6667, 0.1113], ["Ga", 0.3333, 0.1667, 0.1113], ["Ga", 0.5, 0.5, 0.1113], ["Ga", 0.6667, 0.8333, 0.1113], ["Ga", 0.5, 0.0, 0.1113], ["Ga", 0.6667, 0.3333, 0.1113], ["Ga", 0.8333, 0.6667, 0.1113], ["Ga", 0.8333, 0.1667, 0.1113], ["N", 0.1667, 0.6667, 0.1251], ["N", 0.3333, 1.0, 0.1251], ["N", 0.1667, 0.1667, 0.1251], ["N", 0.3333, 0.5, 0.1251], ["N", 0.5, 0.8333, 0.1251], ["N", 0.5, 0.3333, 0.1251], ["N", 0.6667, 0.6667, 0.1251], ["N", 0.8333, 1.0, 0.1251], ["N", 0.6667, 0.1667, 0.1251], ["N", 0.8333, 0.5, 0.1251], ["N", 0.0, 0.8333, 0.1251], ["N", 1.0, 0.3333, 0.1251], ["Ga", 0.1667, 0.6667, 0.167], ["Ga", 0.3333, 1.0, 0.167], ["Ga", 0.1667, 0.1667, 0.167], ["Ga", 0.3333, 0.5, 0.167], ["Ga", 0.5, 0.8333, 0.167], ["Ga", 0.5, 0.3333, 0.167], ["Ga", 0.6667, 0.6667, 0.167], ["Ga", 0.8333, 1.0, 0.167], ["Ga", 0.6667, 0.1667, 0.167], ["Ga", 0.8333, 0.5, 0.167], ["Ga", 0.0, 0.8333, 0.167], ["Ga", 1.0, 0.3333, 0.167], ["N", 0.0, 0.5, 0.1807], ["N", 0.1667, 0.8333, 0.1807], ["N", 0.0, 0.0, 0.1807], ["N", 0.1667, 0.3333, 0.1807], ["N", 0.3333, 0.6667, 0.1807], ["N", 0.3333, 0.1667, 0.1807], ["N", 0.5, 0.5, 0.1807], ["N", 0.6667, 0.8333, 0.1807], ["N", 0.5, 0.0, 0.1807], ["N", 0.6667, 0.3333, 0.1807], ["N", 0.8333, 0.6667, 0.1807], ["N", 0.8333, 0.1667, 0.1807], ["Ga", 0.0, 0.5, 0.2227], ["Ga", 0.1667, 0.8333, 0.2227], ["Ga", 0.0, 0.0, 0.2227], ["Ga", 0.1667, 0.3333, 0.2227], ["Ga", 0.3333, 0.6667, 0.2227], ["Ga", 0.3333, 0.1667, 0.2227], ["Ga", 0.5, 0.5, 0.2227], ["Ga", 0.6667, 0.8333, 0.2227], ["Ga", 0.5, 0.0, 0.2227], ["Ga", 0.6667, 0.3333, 0.2227], ["Ga", 0.8333, 0.6667, 0.2227], ["Ga", 0.8333, 0.1667, 0.2227], ["N", 0.1667, 0.6667, 0.2364], ["N", 0.3333, 1.0, 0.2364], ["N", 0.1667, 0.1667, 0.2364], ["N", 0.3333, 0.5, 0.2364], ["N", 0.5, 0.8333, 0.2364], ["N", 0.5, 0.3333, 0.2364], ["N", 0.6667, 0.6667, 0.2364], ["N", 0.8333, 1.0, 0.2364], ["N", 0.6667, 0.1667, 0.2364], ["N", 0.8333, 0.5, 0.2364], ["N", 0.0, 0.8333, 0.2364], ["N", 1.0, 0.3333, 0.2364], ["H", 0.3333, 1.0, 0.2583], ["H", 0.1667, 0.1667, 0.2583], ["H", 0.3333, 0.5, 0.2583], ["H", 0.5, 0.8333, 0.2583], ["H", 0.6667, 0.6667, 0.2583], ["H", 0.6667, 0.1667, 0.2583], ["H", 0.8333, 0.5, 0.2583], ["H", 0.0, 0.8333, 0.2583], ["H", 1.0, 0.3333, 0.2583], ["N", 0.8172, 0.1839, 0.6427], ["Si", 0.8688, 0.859, 0.8733], ["N", 0.3254, 0.1783, 0.6403], ["Sc", 0.9977, 0.6659, 0.6732], ["O", 0.6533, 0.881, 0.7937], ["O", 0.6381, 0.1551, 0.6871], ["O", 0.4717, 0.0679, 0.8293], ["O", 0.168, 0.531, 0.7401], ["Si", 0.677, 0.9997, 0.9444], ["O", 0.4846, 0.012, 0.7761], ["O", 0.5371, 0.277, 0.7934], ["O", 0.7172, 0.1931, 0.8015], ["Sc", 0.2258, 0.807, 0.8849], ["O", 0.9651, 0.2338, 0.7568], ["Si", 0.7819, 0.5286, 0.7345], ["Si", 0.9778, 0.7517, 0.7765], ["O", 0.1119, 0.7913, 0.7038], ["Si", 0.8787, 0.1048, 0.7331], ["N", 0.5322, 0.6431, 0.6931], ["O", 0.7167, 0.526, 0.8897], ["O", 0.3918, 0.239, 0.8506], ["N", 0.5049, 0.6225, 0.9115], ["O", 0.3253, 0.6618, 0.6418], ["O", 0.5648, 0.5927, 0.8616], ["O", 0.3577, 0.8771, 0.9153], ["Si", 0.8217, 0.564, 0.8583], ["N", 0.6994, 0.8253, 0.6454], ["Sc", 0.6573, 0.5829, 0.6752], ["O", 0.1251, 0.1835, 0.9124], ["O", 0.3927, 0.4317, 0.7335], ["O", 0.189, 0.0705, 0.688], ["Sc", 0.0552, 0.8988, 0.8285], ["O", 0.264, 0.1547, 0.9597], ["O", 0.5109, 0.5468, 0.9642], ["O", 0.1426, 0.5762, 0.6844], ["N", 0.995, 0.4201, 0.8012], ["O", 0.506, 0.3519, 0.6849], ["Si", 0.5513, 0.1383, 0.7994], ["Sc", 0.9829, 0.1948, 0.6619], ["N", 0.6867, 0.613, 0.7395], ["Sc", 0.9661, 0.3361, 0.9506], ["O", 0.524, 0.71, 0.7497], ["O", 0.2106, 0.182, 0.7437], ["Sc", 0.7584, 0.0404, 0.82], ["O", 0.5242, 0.9766, 0.9596], ["Si", 0.8609, 0.8528, 0.6535], ["O", 0.8564, 0.7007, 0.6421], ["Si", 0.051, 0.1566, 0.8813], ["O", 0.6892, 0.0875, 0.8568], ["Sc", 0.7825, 0.4009, 0.7876], ["Si", 0.3143, 0.4926, 0.8054], ["N", 0.8958, 0.7406, 0.8548], ["Si", 0.3607, 0.8392, 0.9478], ["O", 0.0389, 0.5565, 0.6384], ["Sc", 0.0383, 0.9308, 0.7154], ["O", 0.7092, 0.3683, 0.7465], ["O", 0.3199, 0.6391, 0.797], ["Si", 0.5288, 0.5929, 0.7277], ["Sc", 0.3275, 0.2624, 0.7802], ["O", 0.7097, 0.3832, 0.9604], ["O", 0.2809, 0.4787, 0.8398], ["Si", 0.6422, 0.9498, 0.8773], ["O", 0.3916, 0.0921, 0.7331], ["Sc", 0.3892, 0.623, 0.8745], ["Si", 0.3363, 0.0882, 0.8353], ["Sc", 0.5272, 0.4249, 0.8355], ["O", 0.883, 0.8271, 0.687], ["Sc", 0.8546, 0.534, 0.9388], ["O", 0.2772, 0.7901, 0.757], ["O", 0.2317, 0.9458, 0.8542], ["Si", 0.0224, 0.5399, 0.8935], ["Sc", 0.5494, 0.0525, 0.7202], ["N", 0.3726, 0.6952, 0.9576], ["Sc", 0.1205, 0.5989, 0.7756], ["N", 0.7966, 0.7879, 0.9066], ["O", 0.7171, 0.0542, 0.7355], ["N", 0.0186, 0.0096, 0.8664], ["N", 0.674, 0.8383, 0.9559], ["O", 0.0914, 0.763, 0.801], ["Sc", 0.1726, 0.3558, 0.7372], ["N", 0.6191, 0.2801, 0.6395], ["O", 0.1139, 0.2792, 0.9618], ["Si", 0.166, 0.5325, 0.6525], ["O", 0.7983, 0.1367, 0.9624], ["Sc", 0.275, 0.9679, 0.7666], ["O", 0.8793, 0.8011, 0.7927], ["N", 0.1963, 0.3544, 0.7853], ["N", 0.2474, 0.0739, 0.8039], ["O", 0.9524, 0.1474, 0.8098], ["O", 0.0729, 0.8781, 0.7542], ["Si", 0.6411, 0.6269, 0.8938], ["Sc", 0.3548, 0.2239, 0.7129], ["Si", 0.6565, 0.1559, 0.6528], ["O", 0.2401, 0.8464, 0.965], ["O", 0.1626, 0.8825, 0.6435], ["N", 0.9196, 0.4019, 0.9158], ["O", 0.7278, 0.4821, 0.8296], ["Sc", 0.2427, 0.7204, 0.715], ["O", 0.8247, 0.551, 0.6996], ["Sc", 0.513, 0.7881, 0.6681], ["O", 0.4495, 0.4713, 0.8012], ["Si", 0.1795, 0.0354, 0.6533], ["Si", 0.4888, 0.3082, 0.6509], ["N", 0.0101, 0.0123, 0.6429], ["Si", 0.0187, 0.2856, 0.7901], ["Si", 0.8318, 0.8361, 0.9426], ["N", 0.1856, 0.5978, 0.8793], ["O", 0.4395, 0.8565, 0.702], ["O", 0.5355, 0.9956, 0.6411], ["N", 0.9161, 0.5937, 0.7614], ["Sc", 0.4622, 0.81, 0.7753], ["O", 0.4831, 0.8281, 0.8709], ["N", 0.913, 0.4782, 0.8636], ["Si", 0.124, 0.1448, 0.9466], ["O", 0.7439, 0.8951, 0.8609], ["O", 0.8901, 0.9654, 0.74], ["Sc", 0.8177, 0.2508, 0.8835], ["O", 0.9995, 0.5168, 0.9654], ["Si", 0.5038, 0.6658, 0.946], ["Sc", 0.7386, 0.8041, 0.764], ["O", 0.833, 0.702, 0.9594], ["N", 0.9759, 0.988, 0.9554], ["O", 0.9841, 0.1882, 0.7062], ["N", 0.7012, 0.0325, 0.9095], ["N", 0.0014, 0.2662, 0.8708], ["O", 0.0352, 0.6818, 0.9079], ["N", 0.1452, 0.3737, 0.6449], ["Sc", 0.0749, 0.4448, 0.8449], ["O", 0.5325, 0.4692, 0.6388]]}, "structure_after_r2scan": {"lattice_angstrom": [[9.567, 5.524, 0.0], [-9.567, 5.524, 0.0], [0.0, 0.0, 46.649]], "sites_fractional": [["Ga", 0.0018, 0.503, 0.5994], ["Ga", 0.1699, 0.8402, 0.603], ["Ga", 0.0025, 0.0053, 0.6008], ["Ga", 0.1679, 0.3389, 0.6042], ["Ga", 0.3368, 0.6683, 0.6004], ["Ga", 0.3348, 0.1688, 0.5998], ["Ga", 0.5059, 0.4982, 0.6009], ["Ga", 0.6748, 0.8354, 0.6044], ["Ga", 0.5049, 0.9992, 0.6015], ["Ga", 0.6633, 0.3262, 0.6008], ["Ga", 0.8362, 0.6675, 0.6009], ["Ga", 0.8339, 0.171, 0.6022], ["N", 0.1718, 0.6745, 0.5877], ["N", 0.3375, 0.0006, 0.588], ["N", 0.1674, 0.1724, 0.5878], ["N", 0.3378, 0.5005, 0.5887], ["N", 0.5058, 0.8316, 0.5886], ["N", 0.5009, 0.3327, 0.5859], ["N", 0.67, 0.6674, 0.588], ["N", 0.8353, 0.0027, 0.588], ["N", 0.6677, 0.1643, 0.586], ["N", 0.832, 0.4991, 0.5884], ["N", 0.0026, 0.836, 0.5877], ["N", 0.0023, 0.3368, 0.5872], ["Ga", 0.1678, 0.6687, 0.5458], ["Ga", 0.3341, 0.9997, 0.5461], ["Ga", 0.1664, 0.1681, 0.546], ["Ga", 0.3334, 0.499, 0.5464], ["Ga", 0.5017, 0.8334, 0.5464], ["Ga", 0.5002, 0.3332, 0.5451], ["Ga", 0.667, 0.6673, 0.5462], ["Ga", 0.833, 0.0003, 0.5464], ["Ga", 0.6671, 0.1662, 0.5454], ["Ga", 0.8326, 0.4996, 0.5459], ["Ga", 0.0007, 0.8339, 0.5459], ["Ga", 0.0001, 0.3328, 0.546], ["N", 0.0, 0.5, 0.5321], ["N", 0.1667, 0.8333, 0.5321], ["N", 0.0, 0.0, 0.5321], ["N", 0.1667, 0.3333, 0.5321], ["N", 0.3333, 0.6667, 0.5321], ["N", 0.3333, 0.1667, 0.5321], ["N", 0.5, 0.5, 0.5321], ["N", 0.6667, 0.8333, 0.5321], ["N", 0.5, 0.0, 0.5321], ["N", 0.6667, 0.3333, 0.5321], ["N", 0.8333, 0.6667, 0.5321], ["N", 0.8333, 0.1667, 0.5321], ["Ga", 0.0, 0.5, 0.4901], ["Ga", 0.1667, 0.8333, 0.4901], ["Ga", 0.0, 0.0, 0.4901], ["Ga", 0.1667, 0.3333, 0.4901], ["Ga", 0.3333, 0.6667, 0.4901], ["Ga", 0.3333, 0.1667, 0.4901], ["Ga", 0.5, 0.5, 0.4901], ["Ga", 0.6667, 0.8333, 0.4901], ["Ga", 0.5, 0.0, 0.4901], ["Ga", 0.6667, 0.3333, 0.4901], ["Ga", 0.8333, 0.6667, 0.4901], ["Ga", 0.8333, 0.1667, 0.4901], ["N", 0.1667, 0.6667, 0.4764], ["N", 0.3333, 1.0, 0.4764], ["N", 0.1667, 0.1667, 0.4764], ["N", 0.3333, 0.5, 0.4764], ["N", 0.5, 0.8333, 0.4764], ["N", 0.5, 0.3333, 0.4764], ["N", 0.6667, 0.6667, 0.4764], ["N", 0.8333, 1.0, 0.4764], ["N", 0.6667, 0.1667, 0.4764], ["N", 0.8333, 0.5, 0.4764], ["N", 0.0, 0.8333, 0.4764], ["N", 1.0, 0.3333, 0.4764], ["Ga", 0.1667, 0.6667, 0.4344], ["Ga", 0.3333, 1.0, 0.4344], ["Ga", 0.1667, 0.1667, 0.4344], ["Ga", 0.3333, 0.5, 0.4344], ["Ga", 0.5, 0.8333, 0.4344], ["Ga", 0.5, 0.3333, 0.4344], ["Ga", 0.6667, 0.6667, 0.4344], ["Ga", 0.8333, 1.0, 0.4344], ["Ga", 0.6667, 0.1667, 0.4344], ["Ga", 0.8333, 0.5, 0.4344], ["Ga", 0.0, 0.8333, 0.4344], ["Ga", 1.0, 0.3333, 0.4344], ["N", 0.0, 0.5, 0.4207], ["N", 0.1667, 0.8333, 0.4207], ["N", 0.0, 0.0, 0.4207], ["N", 0.1667, 0.3333, 0.4207], ["N", 0.3333, 0.6667, 0.4207], ["N", 0.3333, 0.1667, 0.4207], ["N", 0.5, 0.5, 0.4207], ["N", 0.6667, 0.8333, 0.4207], ["N", 0.5, 0.0, 0.4207], ["N", 0.6667, 0.3333, 0.4207], ["N", 0.8333, 0.6667, 0.4207], ["N", 0.8333, 0.1667, 0.4207], ["Ga", 0.0, 0.5, 0.3788], ["Ga", 0.1667, 0.8333, 0.3788], ["Ga", 0.0, 0.0, 0.3788], ["Ga", 0.1667, 0.3333, 0.3788], ["Ga", 0.3333, 0.6667, 0.3788], ["Ga", 0.3333, 0.1667, 0.3788], ["Ga", 0.5, 0.5, 0.3788], ["Ga", 0.6667, 0.8333, 0.3788], ["Ga", 0.5, 0.0, 0.3788], ["Ga", 0.6667, 0.3333, 0.3788], ["Ga", 0.8333, 0.6667, 0.3788], ["Ga", 0.8333, 0.1667, 0.3788], ["N", 0.1667, 0.6667, 0.365], ["N", 0.3333, 1.0, 0.365], ["N", 0.1667, 0.1667, 0.365], ["N", 0.3333, 0.5, 0.365], ["N", 0.5, 0.8333, 0.365], ["N", 0.5, 0.3333, 0.365], ["N", 0.6667, 0.6667, 0.365], ["N", 0.8333, 1.0, 0.365], ["N", 0.6667, 0.1667, 0.365], ["N", 0.8333, 0.5, 0.365], ["N", 0.0, 0.8333, 0.365], ["N", 1.0, 0.3333, 0.365], ["H", 0.3333, 1.0, 0.3432], ["H", 0.1667, 0.1667, 0.3432], ["H", 0.3333, 0.5, 0.3432], ["H", 0.5, 0.8333, 0.3432], ["H", 0.6667, 0.6667, 0.3432], ["H", 0.6667, 0.1667, 0.3432], ["H", 0.8333, 0.5, 0.3432], ["H", 0.0, 0.8333, 0.3432], ["H", 1.0, 0.3333, 0.3432], ["Ga", 0.9982, 0.507, 0.0034], ["Ga", 0.1736, 0.8335, 0.0006], ["Ga", 0.9941, 0.9926, 0.9979], ["Ga", 0.161, 0.3247, 0.0008], ["Ga", 0.3323, 0.6632, 0.9984], ["Ga", 0.3235, 0.164, 0.9974], ["Ga", 0.4981, 0.4995, 0.0015], ["Ga", 0.6638, 0.8292, 0.9999], ["Ga", 0.5003, 0.9994, 0.0015], ["Ga", 0.6672, 0.3382, 0.9978], ["Ga", 0.8312, 0.6687, 0.0002], ["Ga", 0.8235, 0.1562, 0.0029], ["N", 0.1709, 0.6667, 0.0149], ["N", 0.3369, 0.0065, 0.0135], ["N", 0.1582, 0.1589, 0.0141], ["N", 0.3257, 0.4944, 0.0135], ["N", 0.4995, 0.8319, 0.0142], ["N", 0.4946, 0.3291, 0.0119], ["N", 0.6668, 0.6676, 0.0148], ["N", 0.8306, 0.9938, 0.0142], ["N", 0.6634, 0.1688, 0.0137], ["N", 0.8293, 0.5036, 0.0149], ["N", 0.0037, 0.8324, 0.0127], ["N", 0.9934, 0.3296, 0.0128], ["Ga", 0.1685, 0.6674, 0.0561], ["Ga", 0.3341, 0.0019, 0.0554], ["Ga", 0.1657, 0.165, 0.0555], ["Ga", 0.3321, 0.4998, 0.0555], ["Ga", 0.5, 0.8327, 0.0557], ["Ga", 0.499, 0.3318, 0.0546], ["Ga", 0.6672, 0.6673, 0.0561], ["Ga", 0.8334, 0.9982, 0.0559], ["Ga", 0.6655, 0.1676, 0.0558], ["Ga", 0.8318, 0.5006, 0.0561], ["Ga", 0.0006, 0.8334, 0.0551], ["Ga", 0.9997, 0.3329, 0.0557], ["N", 0.0, 0.5, 0.0694], ["N", 0.1667, 0.8333, 0.0694], ["N", 0.0, 0.0, 0.0694], ["N", 0.1667, 0.3333, 0.0694], ["N", 0.3333, 0.6667, 0.0694], ["N", 0.3333, 0.1667, 0.0694], ["N", 0.5, 0.5, 0.0694], ["N", 0.6667, 0.8333, 0.0694], ["N", 0.5, 0.0, 0.0694], ["N", 0.6667, 0.3333, 0.0694], ["N", 0.8333, 0.6667, 0.0694], ["N", 0.8333, 0.1667, 0.0694], ["Ga", 0.0, 0.5, 0.1113], ["Ga", 0.1667, 0.8333, 0.1113], ["Ga", 0.0, 0.0, 0.1113], ["Ga", 0.1667, 0.3333, 0.1113], ["Ga", 0.3333, 0.6667, 0.1113], ["Ga", 0.3333, 0.1667, 0.1113], ["Ga", 0.5, 0.5, 0.1113], ["Ga", 0.6667, 0.8333, 0.1113], ["Ga", 0.5, 0.0, 0.1113], ["Ga", 0.6667, 0.3333, 0.1113], ["Ga", 0.8333, 0.6667, 0.1113], ["Ga", 0.8333, 0.1667, 0.1113], ["N", 0.1667, 0.6667, 0.1251], ["N", 0.3333, 1.0, 0.1251], ["N", 0.1667, 0.1667, 0.1251], ["N", 0.3333, 0.5, 0.1251], ["N", 0.5, 0.8333, 0.1251], ["N", 0.5, 0.3333, 0.1251], ["N", 0.6667, 0.6667, 0.1251], ["N", 0.8333, 1.0, 0.1251], ["N", 0.6667, 0.1667, 0.1251], ["N", 0.8333, 0.5, 0.1251], ["N", 0.0, 0.8333, 0.1251], ["N", 1.0, 0.3333, 0.1251], ["Ga", 0.1667, 0.6667, 0.167], ["Ga", 0.3333, 1.0, 0.167], ["Ga", 0.1667, 0.1667, 0.167], ["Ga", 0.3333, 0.5, 0.167], ["Ga", 0.5, 0.8333, 0.167], ["Ga", 0.5, 0.3333, 0.167], ["Ga", 0.6667, 0.6667, 0.167], ["Ga", 0.8333, 1.0, 0.167], ["Ga", 0.6667, 0.1667, 0.167], ["Ga", 0.8333, 0.5, 0.167], ["Ga", 0.0, 0.8333, 0.167], ["Ga", 1.0, 0.3333, 0.167], ["N", 0.0, 0.5, 0.1807], ["N", 0.1667, 0.8333, 0.1807], ["N", 0.0, 0.0, 0.1807], ["N", 0.1667, 0.3333, 0.1807], ["N", 0.3333, 0.6667, 0.1807], ["N", 0.3333, 0.1667, 0.1807], ["N", 0.5, 0.5, 0.1807], ["N", 0.6667, 0.8333, 0.1807], ["N", 0.5, 0.0, 0.1807], ["N", 0.6667, 0.3333, 0.1807], ["N", 0.8333, 0.6667, 0.1807], ["N", 0.8333, 0.1667, 0.1807], ["Ga", 0.0, 0.5, 0.2227], ["Ga", 0.1667, 0.8333, 0.2227], ["Ga", 0.0, 0.0, 0.2227], ["Ga", 0.1667, 0.3333, 0.2227], ["Ga", 0.3333, 0.6667, 0.2227], ["Ga", 0.3333, 0.1667, 0.2227], ["Ga", 0.5, 0.5, 0.2227], ["Ga", 0.6667, 0.8333, 0.2227], ["Ga", 0.5, 0.0, 0.2227], ["Ga", 0.6667, 0.3333, 0.2227], ["Ga", 0.8333, 0.6667, 0.2227], ["Ga", 0.8333, 0.1667, 0.2227], ["N", 0.1667, 0.6667, 0.2364], ["N", 0.3333, 1.0, 0.2364], ["N", 0.1667, 0.1667, 0.2364], ["N", 0.3333, 0.5, 0.2364], ["N", 0.5, 0.8333, 0.2364], ["N", 0.5, 0.3333, 0.2364], ["N", 0.6667, 0.6667, 0.2364], ["N", 0.8333, 1.0, 0.2364], ["N", 0.6667, 0.1667, 0.2364], ["N", 0.8333, 0.5, 0.2364], ["N", 0.0, 0.8333, 0.2364], ["N", 1.0, 0.3333, 0.2364], ["H", 0.3333, 1.0, 0.2583], ["H", 0.1667, 0.1667, 0.2583], ["H", 0.3333, 0.5, 0.2583], ["H", 0.5, 0.8333, 0.2583], ["H", 0.6667, 0.6667, 0.2583], ["H", 0.6667, 0.1667, 0.2583], ["H", 0.8333, 0.5, 0.2583], ["H", 0.0, 0.8333, 0.2583], ["H", 1.0, 0.3333, 0.2583], ["N", 0.8187, 0.1789, 0.6423], ["Si", 0.8648, 0.8488, 0.8733], ["N", 0.3254, 0.1755, 0.6407], ["Sc", 0.9895, 0.6441, 0.6734], ["O", 0.649, 0.8676, 0.7934], ["O", 0.6406, 0.1491, 0.6867], ["O", 0.4709, 0.0817, 0.836], ["O", 0.1627, 0.5168, 0.7402], ["Si", 0.6757, 0.9935, 0.9444], ["O", 0.4627, 0.9876, 0.7845], ["O", 0.5252, 0.2631, 0.7952], ["O", 0.7051, 0.1787, 0.8032], ["Sc", 0.2202, 0.7966, 0.8859], ["O", 0.9625, 0.2196, 0.7569], ["Si", 0.7735, 0.5149, 0.7345], ["Si", 0.9729, 0.7379, 0.776], ["O", 0.1059, 0.7748, 0.7029], ["Si", 0.8777, 0.0912, 0.7333], ["N", 0.5249, 0.6339, 0.6926], ["O", 0.7156, 0.5174, 0.8915], ["O", 0.3616, 0.2326, 0.8511], ["N", 0.505, 0.619, 0.912], ["O", 0.3233, 0.6539, 0.6415], ["O", 0.5609, 0.58, 0.8628], ["O", 0.3587, 0.8703, 0.9152], ["Si", 0.8161, 0.5522, 0.8592], ["N", 0.7007, 0.8202, 0.645], ["Sc", 0.6569, 0.5777, 0.6773], ["O", 0.1233, 0.1714, 0.9119], ["O", 0.3839, 0.4223, 0.7321], ["O", 0.1907, 0.06, 0.6889], ["Sc", 0.0466, 0.8813, 0.8278], ["O", 0.264, 0.1505, 0.9595], ["O", 0.5088, 0.5409, 0.9642], ["O", 0.1397, 0.5613, 0.6843], ["N", 0.9865, 0.4056, 0.801], ["O", 0.5036, 0.3415, 0.6858], ["Si", 0.5393, 0.1271, 0.8044], ["Sc", 0.982, 0.1867, 0.6621], ["N", 0.679, 0.601, 0.7374], ["Sc", 0.9635, 0.331, 0.9504], ["O", 0.5166, 0.6988, 0.7494], ["O", 0.2178, 0.1689, 0.7462], ["Sc", 0.7513, 0.0257, 0.8199], ["O", 0.5239, 0.973, 0.9596], ["Si", 0.8607, 0.8444, 0.6535], ["O", 0.859, 0.6945, 0.6419], ["Si", 0.0485, 0.1468, 0.8806], ["O", 0.6851, 0.0743, 0.8569], ["Sc", 0.7715, 0.3854, 0.7879], ["Si", 0.309, 0.4811, 0.8061], ["N", 0.8879, 0.7278, 0.8551], ["Si", 0.3603, 0.8353, 0.9479], ["O", 0.0386, 0.5478, 0.6382], ["Sc", 0.0356, 0.9142, 0.715], ["O", 0.6972, 0.3552, 0.7471], ["O", 0.3113, 0.625, 0.7972], ["Si", 0.5199, 0.5829, 0.7271], ["Sc", 0.3162, 0.2439, 0.7836], ["O", 0.7038, 0.3753, 0.9601], ["O", 0.2767, 0.4698, 0.8405], ["Si", 0.6372, 0.937, 0.8775], ["O", 0.3946, 0.0732, 0.7338], ["Sc", 0.3846, 0.6125, 0.8751], ["Si", 0.322, 0.0802, 0.8382], ["Sc", 0.5174, 0.4132, 0.8366], ["O", 0.8764, 0.8149, 0.6871], ["Sc", 0.8457, 0.5245, 0.9377], ["O", 0.2767, 0.7788, 0.7562], ["O", 0.2213, 0.9334, 0.856], ["Si", 0.0179, 0.529, 0.8937], ["Sc", 0.5487, 0.0375, 0.7185], ["N", 0.3716, 0.6913, 0.9578], ["Sc", 0.114, 0.5851, 0.7752], ["N", 0.7955, 0.7801, 0.907], ["O", 0.7148, 0.0385, 0.7352], ["N", 0.0118, 0.9992, 0.8655], ["N", 0.6735, 0.8335, 0.9562], ["O", 0.0844, 0.7467, 0.8007], ["Sc", 0.1713, 0.3442, 0.738], ["N", 0.6199, 0.2759, 0.6396], ["O", 0.1132, 0.2742, 0.9612], ["Si", 0.1655, 0.5231, 0.6523], ["O", 0.7969, 0.1314, 0.9622], ["Sc", 0.273, 0.9554, 0.7674], ["O", 0.8747, 0.7885, 0.7918], ["N", 0.1902, 0.3419, 0.7864], ["N", 0.2371, 0.0543, 0.8057], ["O", 0.944, 0.1312, 0.8094], ["O", 0.0712, 0.8631, 0.7538], ["Si", 0.6395, 0.619, 0.8947], ["Sc", 0.3591, 0.2117, 0.7149], ["Si", 0.658, 0.1513, 0.6525], ["O", 0.2402, 0.8449, 0.9647], ["O", 0.1674, 0.8818, 0.6429], ["N", 0.913, 0.3902, 0.9156], ["O", 0.7174, 0.4664, 0.8313], ["Sc", 0.2411, 0.7082, 0.7147], ["O", 0.8196, 0.5352, 0.6998], ["Sc", 0.5109, 0.7784, 0.6675], ["O", 0.4454, 0.4628, 0.8018], ["Si", 0.1814, 0.0308, 0.6538], ["Si", 0.4895, 0.3037, 0.6516], ["N", 0.0105, 0.0056, 0.6434], ["Si", 0.0122, 0.2717, 0.7904], ["Si", 0.8314, 0.8304, 0.9427], ["N", 0.1815, 0.5884, 0.8797], ["O", 0.4351, 0.8451, 0.7004], ["O", 0.5372, 0.9922, 0.6406], ["N", 0.908, 0.5797, 0.7609], ["Sc", 0.455, 0.7962, 0.7767], ["O", 0.4784, 0.8167, 0.8703], ["N", 0.9096, 0.4682, 0.8637], ["Si", 0.1235, 0.1391, 0.9462], ["O", 0.737, 0.8804, 0.8613], ["O", 0.8899, 0.9522, 0.74], ["Sc", 0.8127, 0.239, 0.8829], ["O", 0.9944, 0.5118, 0.9646], ["Si", 0.5027, 0.6612, 0.9464], ["Sc", 0.7326, 0.7924, 0.7635], ["O", 0.831, 0.6958, 0.9596], ["N", 0.9753, 0.9831, 0.9555], ["O", 0.9827, 0.1748, 0.7063], ["N", 0.6975, 0.0226, 0.9094], ["N", 0.9969, 0.256, 0.8706], ["O", 0.0293, 0.6697, 0.9082], ["N", 0.1443, 0.3647, 0.6443], ["Sc", 0.0705, 0.435, 0.8448], ["O", 0.5343, 0.4648, 0.6394]]}, "definitions": "The barrier for holes is the channel's valence edge less the insulator's, and that for electrons is the insulator's conduction edge less the channel's. By our own rule, the glass's valence edge passes over one filled level for every 20 anions, which in oxides usually puts it 0.2 to 0.7 eV under the highest, and with nitrogen can put it further. Its conduction edge passes over up to as many empty levels that are spread over fewer than ten atoms.", "run_times": ["r²SCAN and HSE06 on the channel's crystal (4 atoms): 11 s on 16 vCPUs (Intel Xeon).", "melt, quench and vibrations of the glass with PET-MAD, 6 runs (116 atoms): 2,148 to 4,333 s each on 4 vCPUs (AMD EPYC).", "r²SCAN relaxation of the glass in the DFT code, 6 runs (116 atoms): 137 to 401 s each on 16 vCPUs (AMD EPYC, Intel Xeon).", "levels of the glass in the DFT code, once with HSE06 and twice with dielectric-dependent PBE0, 6 runs (116 atoms): 233 to 393 s each on 16 vCPUs (AMD EPYC, Intel Xeon).", "melt and quench of the insulator on the channel with PET-MAD, 10 runs (297 atoms): 944 to 4,767 s each on 16 vCPUs (AMD EPYC, Intel Xeon).", "r²SCAN relaxation of the stack in the DFT code, 10 runs (387 atoms): 344 to 1,534 s each on 16 vCPUs (AMD EPYC, Intel Xeon)."]}